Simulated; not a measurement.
{"formula": "SrNbF6", "space_group": "C2", "property": "refractive index and optical absorption", "method": {"name": "r²SCAN by independent particles, moved to HSE06's gap, without excitons, local fields, phonons or spin–orbit coupling", "program": "dft", "known_error": "We have no test on magnets, and in our tests on 54 other crystals with direct gaps over 1.2 eV, it missed the refractive index measured below the gap by 3% on average."}, "notes": ["The onsets share the error of HSE06's gap. In our one test on a magnet of a 4d or 5d metal HSE06's gap was about 2 eV wider than the measured one, and in 44 magnetic insulators of 3d metals it missed by 0.7 eV on average.", "The remaining notes are on the crystal's structure and ground state.", "r²SCAN can choose the wrong magnetic order, or give one to a crystal that really has none."], "caution": "Some of these results are doubtful; see the notes after them.", "structure": {"cell": {"a": 4.993, "b": 10.192, "c": 5.372, "beta": 91.53}, "sites": [["Sr", "2a", 0, 0, 0], ["Nb", "2b", 0, 0.6788, 0.5], ["F", "4c", 0.1165, 0.8212, 0.2769], ["F", "4c", 0.1237, 0.5368, 0.2714], ["F", "4c", 0.1756, 0.1671, 0.2839]], "relaxed_in": "r²SCAN", "starting_structure": "a calculated one from the Alexandria database"}, "values": {"refractive_index_at_long_wavelengths": 1.47, "electronic_permittivity": 2.17, "refractive_index_at_589_nm": 1.49, "refractive_index_at_589_nm_by_polarisation": {"at 16° from a": 1.48, "at 3° from b": 1.48, "at 17° from c": 1.5}, "birefringence_at_long_wavelengths": 0.019, "birefringence_at_589_nm": 0.018, "abbe_number": null, "onset_of_direct_absorption_at_1_per_μm_eV": 2.49, "onset_above_band_gap_eV": 0.02, "onset_of_direct_absorption_at_10_per_μm_eV": 8.24, "direct_absorption_at_589_nm_per_μm": 0, "efficiency_of_an_ideal_solar_cell_0.5_μm_thick_by_direct_absorption_percent": 2.6}, "ground_state": {"method": "r²SCAN", "program": "dft", "energy_above_hull_meV_per_atom": 66, "magnetic_order": "antiferromagnetic", "kind_of_order_is_decided_in_this_method": false}, "notes_on_the_results": {"notes": ["Every transition is moved up by 1.54 eV, which makes the least direct gap 2.47 eV, as in HSE06. That is also its band gap.", "The transition across r²SCAN's least direct gap is forbidden or nearly so: its Kane energy 2|p|²/m is under 0.01 eV. No transition at that point up to 3.0 eV higher has a mean Kane energy of 1 eV.", "Some polarisation reaches 1 per μm at 2.48 eV, and each has done so by 2.91 eV. But they don't all reach it at once until 7.19 eV.", "Up to 9 eV, the mean ε₂, smoothed by 0.1 eV, has a peak of 2.9 at 8.8 eV.", "The mean index doesn't rise from 656 nm to 486, where it is 1.48 and 1.46, so it has no Abbe number.", "Sunlight (AM1.5G) offers 6.6 mA/cm² above the band gap of 2.47 eV, of which a film 500 nm thick on a mirror, with no reflection at its front, absorbs 1.3. With only the radiative loss of a perfect absorber with that gap, a film's efficiency would be 2.6%. That is as uncertain as the absorption near the edge.", "The shift exceeds the gap that it corrects, so the strength of the absorption near the edge is uncertain. Where that absorption is strong, the index is uncertain too, even at long wavelengths. In a magnet one shift for all transitions is crude, and those within an ion's own shell, which colour many such crystals, are missing.", "The remaining notes are on the crystal's structure and ground state.", "The crystal's relaxation began in space group P312 with 8 atoms in the primitive cell, and didn't keep that symmetry.", "The magnetic order is undecided, since the lowest states are too close to rank with confidence.", "The gap depends on the order: in r²SCAN and on the same k-points, another state, with a net moment of 1.0 μB per formula unit, has a gap that is 0.10 eV narrower.", "Without a U, the gap in r²SCAN of a compound with moments on an open d shell can be several times too narrow."]}, "run_times": {"this_property": ["HSE06 single point with band energies (32 atoms, 12 k-points, bands at 5 k-points, spin-polarised): 1.8 min on 16 vCPUs (AMD EPYC).", "r²SCAN single point with independent-particle optics (32 atoms, 96 k-points, 280 bands, k·p interpolation between the k-points, spin-polarised): 3.9 min on 16 vCPUs (AMD EPYC).", "r²SCAN single point with independent-particle optics (32 atoms, 96 k-points, 1 k-point for the optics, 83 empty bands, spin-polarised): 2.9 min on 16 vCPUs (AMD EPYC).", "Together these used 2.3 vCPU-hours."]}}